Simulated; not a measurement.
{"molecule": "LaCl2(NHtBu)", "what": "The cross section and rate for the ionisation of (tert-butylamido)dichlorolanthanum by electrons, with its polarisability, in the gas", "formula": "C4H10Cl2LaN", "ligands": {"NHtBu": "tert-butylamido"}, "about": "Each species is calculated as one molecule in vacuum, in its lowest form found. Molecules are chosen to fill series, and some have never been made.", "note": "LaCl2(NHtBu) has 1 further La–C contact at a bonding distance (3.23 Å).", "series": ["The ions of MCl2(NHtBu), in the gas", "The ions of LaCl2X, in the gas"], "method": {"structure": "The lowest form found of the neutral, a singlet, from starts that the learned potential OrbMol-v2 proposed. It was relaxed in ωB97X-D3(BJ), in PySCF.", "cross_section": "The binary-encounter-Bethe (BEB) model of Kim and Rudd (Phys. Rev. A 50, 3954), a formula with no fitted constant, on the binding and kinetic energies of Hartree–Fock orbitals from PySCF 2.15.1. Those are in def2-TZVP. The level with the largest share (99%) of the orbital that ωB97X-D3(BJ)'s ion lacks is moved to ωB97M-V's vertical ionisation energy, as is any that lies above that, and the others keep Hartree–Fock's energies, which are often too deep. The rates depend strongly on those levels, so they're rougher than the peak. It's the total over all the ions that a collision gives, but leaves out excitation followed by autoionisation. Orbitals of like energies are listed together. Atoms beyond Ne have that basis uncontracted, and SBKJC core potentials, after Huo and Kim (Chem. Phys. Lett. 319, 576). Ionisation from those cores is left out.", "on_G₀W₀'s_levels": "The same sum, on ωB97X-D3(BJ)'s orbitals in that basis, with their binding energies from PySCF's G₀W₀ (density-fitted, by analytic continuation), and with no level moved. Each estimates a band of the photoelectron spectrum, without spin–orbit coupling, though beyond about 20 eV a real band often breaks up into satellites. Levels that DFT puts deeper than 40 eV only keep DFT's energies, and are marked so. A level's make-up is Löwdin's, in the free atoms' orbitals.", "dipole_and_polarisability": "ωB97M-V without its VV10 term, in PySCF, with all electrons in x2c-TZVPPall and diffuse functions. The polarisability is the electronic part alone, from the dipole in small static fields."}, "checks_against_measurements": ["On 1 measured peak cross section of a transition metal's compound, BEB on Hartree–Fock's levels is off by 0.30 Å² (2.0%), but that is too few to judge. BEB on G₀W₀'s levels is off by 9.7%.", "The rates, and the cross sections away from the peak, aren't checked.", "On 23 measured first photoelectron bands of transition metals' compounds (mostly closed shells), G₀W₀ is off by a mean of 0.25 eV (2.6%) and at most 0.7 eV, which passes the limit of 5% that was set beforehand. Their deeper levels aren't checked.", "On 16 measured polarisabilities (of hydrides, halides, three metallocenes and OsO4), ωB97M-V is off by a mean of 0.31 Å³ (3.6%), which passes the limit of 6% that was set beforehand, as do its trends. It had no case like this one, so this counts as unchecked."], "vertical_ionisation_energy_eV": {"ωB97M-V": 8.57, "PBE0-D3(BJ)": 8.41, "r²SCAN-D4": 8.33, "B2GP-PLYP-D3(BJ)": 8.59, "CCSD(T)": 8.69}, "Hartree–Fock_orbitals_[binding_eV,kinetic_eV,electrons]": [[9.8, 39.3, 2, "moved to the ionisation energy"], [11.4, 30.1, 2], [11.6, 22.6, 4], [11.8, 21.4, 2], [12.0, 24.4, 2], [12.2, 31.9, 2], [12.5, 25.8, 2], [13.3, 34.1, 4], [14.3, 28.2, 2], [14.5, 33.2, 2], [15.1, 27.0, 2], [15.4, 27.3, 2], [16.8, 26.7, 4], [17.6, 28.6, 2], [20.5, 37.0, 2], [25.6, 34.8, 4], [26.4, 23.4, 2], [26.8, 30.2, 2], [27.7, 25.6, 2], [28.7, 24.5, 2], [29.4, 24.6, 2], [30.0, 17.9, 2], [32.3, 40.0, 2], [49.3, 17.0, 2], [305.8, 435.9, 8], [422.2, 601.9, 2]], "BEB_cross_section_Å²": {"10 eV": 0.241, "12 eV": 0.75, "15 eV": 3.5, "20 eV": 8.9, "30 eV": 16.3, "50 eV": 22.6, "70 eV": 23.9, "100 eV": 23.1, "200 eV": 18.2, "500 eV": 10.6, "1000 eV": 6.36}, "its_peak": {"eV": 73, "Å²": 23.9}, "BEB_rate_coefficient_for_Maxwellian_electrons_m³_per_s": {"kT = 2 eV": {"value": 5.9e-16, "with_the_methods'_highest_and_lowest_ionisation_energies": [5.7e-16, 6.4e-16]}, "kT = 3 eV": {"value": 4.8e-15, "with_the_methods'_highest_and_lowest_ionisation_energies": [4.7e-15, 5e-15]}, "kT = 5 eV": {"value": 3.2e-14, "with_the_methods'_highest_and_lowest_ionisation_energies": [3.1e-14, 3.2e-14]}, "kT = 10 eV": {"value": 1.7e-13, "with_the_methods'_highest_and_lowest_ionisation_energies": [1.6e-13, 1.7e-13]}}, "on_G₀W₀'s_levels": {"G₀W₀_levels_[binding_eV,kinetic_eV,electrons,make-up]": [[8.8, 40.0, 2, "72% N 2p"], [10.5, 32.1, 2, "63% Cl 3p, 20% N 2p"], [10.8, 22.9, 4, "94% Cl 3p"], [11.1, 21.5, 2, "90% Cl 3p"], [11.2, 24.5, 2, "82% Cl 3p"], [11.3, 32.2, 2, "41% Cl 3p, 21% C 2p"], [11.6, 25.2, 2, "79% Cl 3p"], [12.4, 34.5, 4, "60% C 2p, 24% H 1s"], [13.5, 34.3, 2, "41% C 2p, 31% H 1s"], [13.6, 28.9, 2, "56% C 2p, 41% H 1s"], [14.3, 27.7, 4, "57% C 2p, 34% H 1s"], [15.6, 27.4, 4, "63% C 2p, 25% H 1s"], [16.2, 29.2, 2, "53% C 2p, 23% H 1s"], [18.5, 38.0, 2, "28% H 1s, 27% C 2p"], [22.7, 21.9, 2, "66% Cl 3s"], [22.7, 35.7, 4, "46% C 2s, 32% H 1s"], [23.3, 32.5, 2, "29% Cl 3s"], [23.4, 23.9, 2, "61% Cl 3s"], [26.0, 28.9, 2, "53% La 5p, 23% C 2s"], [26.4, 24.2, 2, "96% La 5p"], [26.7, 20.2, 2, "77% La 5p"], [27.6, 36.2, 2, "28% La 5p, 27% N 2s"], [44.5, 17.2, 2, "97% La 5s", "DFT's"], [279.9, 435.5, 8, "99% C 1s", "DFT's"], [391.2, 601.4, 2, "100% N 1s", "DFT's"]], "BEB_cross_section_Å²": {"10 eV": 0.188, "12 eV": 1.3, "15 eV": 4.84, "20 eV": 11.0, "30 eV": 19.3, "50 eV": 25.9, "70 eV": 27.0, "100 eV": 25.9, "200 eV": 20.1, "500 eV": 11.6, "1000 eV": 6.97}, "its_peak": {"eV": 70, "Å²": 27.0}, "BEB_rate_coefficient_for_Maxwellian_electrons_m³_per_s": {"kT = 2 eV": 7.8e-16, "kT = 3 eV": 6.3e-15, "kT = 5 eV": 4e-14, "kT = 10 eV": 2e-13}, "agreement": "Its first level, at 8.80 eV, is 3% above ωB97M-V's vertical ionisation energy. Its peak is 13% above that on Hartree–Fock's levels, and its rate at kT = 3 eV is 30% above theirs."}, "in_ωB97M-V": {"dipole_moment_D": 4.44, "mean_polarisability_Å³": 19.8}, "atoms_in_ωB97X-D3(BJ)_Å": "La 0.000 0.000 0.000; Cl -2.434 -0.662 -0.707; Cl 0.920 -0.470 2.429; C 3.025 1.882 -2.563; C 2.761 0.610 -1.743; C 3.638 -0.536 -2.269; C 3.092 0.876 -0.269; N 1.342 0.249 -1.800; H 4.086 2.177 -2.522; H 2.415 2.718 -2.186; H 2.759 1.719 -3.620; H 3.390 -0.757 -3.320; H 3.468 -1.451 -1.681; H 4.710 -0.283 -2.219; H 2.945 -0.023 0.354; H 2.468 1.694 0.140; H 4.139 1.187 -0.133; H 1.052 0.110 -2.764", "run_times": ["ωB97X-D3(BJ) relaxations of a neutral species, with its vibrations, and its single points in four functionals and with spin–orbit coupling, and its ions at that structure, its Hartree–Fock orbitals and its dipole in small fields, in PySCF (18 atoms): 1,347 s on 8 vCPUs (AMD EPYC).", "ωB97X-D3(BJ) single points of a neutral and its cation, with the neutral's Hartree–Fock orbitals and G0W0 levels, in PySCF (18 atoms): 317 s on 8 vCPUs (AMD EPYC)."]}